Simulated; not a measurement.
{"formula": "PrP3O9", "space_group": "C222_1", "property": "band gap", "method": {"name": "HSE06, without phonons or spin–orbit coupling", "program": "our DFT code"}, "notes": ["Real 4f levels can lie within the gap, and absorb light below it.", "Coordinates of k are in the reciprocal axes of the conventional cell.", "The remaining notes are on the crystal's structure and ground state.", "Pr is calculated as trivalent, with its 4f electrons held in the core, so their moment and levels are left out. Its PAW file is pslibrary's, regenerated with an added f projector that was set by agreement with VASP.", "Pr's filled 4f level can really lie above the anions' bands, and narrow the gap greatly. Pr₂O₃'s measured optical gap is 3.9 eV (quoted by Boust et al., arXiv:2110.00400), while in our test HSE06 gave 5.3 with Pr's 4f shell frozen."], "caution": "The crystal's structure or ground state is in some doubt; see the notes after the results.", "values": {"band_gap_eV": 7.47, "gap_type": "direct", "valence_top_at": "Γ", "conduction_bottom_at": "Γ", "least_direct_gap_eV": 7.47}, "structure": {"cell": {"a": 8.601, "b": 11.269, "c": 7.361}, "sites": [["Pr", "4a", 0.1241, 0, 0], ["P", "4a", 0.7482, 0, 0], ["P", "8c", 0.009, 0.3259, 0.5475], ["O", "4b", 0, 0.6233, 0.25], ["O", "8c", 0.0213, 0.1968, 0.9583], ["O", "8c", 0.1387, 0.3914, 0.0421], ["O", "8c", 0.1527, 0.3731, 0.4631], ["O", "8c", 0.1539, 0.0196, 0.3333]], "relaxed_in": "r²SCAN", "starting_structure": "a measured one from the Crystallography Open Database"}, "ground_state": {"method": "r²SCAN", "program": "our DFT code", "energy_above_hull_meV_per_atom": 0, "band_gap_eV": 6.29, "magnetic_order_without_4f_moments": "none"}, "notes_on_the_results": {"notes": ["The valence bands are as high at the zone-boundary point k = (0, 0, 0.5), to within 0.01 eV.", "The remaining notes are on the crystal's structure and ground state.", "Learned potentials relaxed some other structures of this formula and put them higher, and DFT didn't calculate them, so one may still be lower."], "on_the_method": {"known_error": "In our tests on 19 crystals other than halides to which it gave over 6 eV, HSE06 missed the measured gap, mostly an edge of absorption, by 0.65 eV on average, and was usually too narrow."}}, "run_times": {"this_property": ["Our DFT code, HSE06 single point with band energies (26 atoms, 3×3×3 k-mesh, bands at 7 k-points): 3.0 min on 16 vCPUs (AMD EPYC)."]}}